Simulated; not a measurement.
{"formula": "Ac3Mg2TaO9", "space_group": "P-3m1", "property": "Bader charges", "method": {"name": "r²SCAN, with Bader's analysis of the density", "program": "our DFT code", "known_error": "In our tests on over 100 crystals, our DFT code's and VASP's mean charges of an element differed by 0.01 e in the median, and by about 0.3 e at most, in perchlorates, where our DFT code's match a calculation with all the electrons."}, "notes": ["Sites are numbered by element in the order of the structure's list, and are given only where an element's atoms differ by 0.05 e or more.", "A Bader charge is not an oxidation state: in a salt it's usually smaller, and in an alloy it also counts how the atoms share the space.", "Our own script averages the atoms' charges, and gives any maximum of the density on a bond between two like atoms of a non-metal or metalloid to those atoms.", "The values leave out spin–orbit coupling.", "The remaining notes are on the crystal's structure and ground state.", "In a wide-gap oxide of Ti, V, Nb, Ta, Mo or W, the gap in r²SCAN is typically 0 to 15% below the measured edge of absorption, by our tests.", "With spin–orbit coupling a gap in r²SCAN is usually too narrow, so it needn't be nearer the real one than the gap without."], "structure": {"cell": {"a": 5.684, "c": 7.001}, "sites": [["Mg", "2d", "1/3", "2/3", 0.1691], ["Ac", "1a", 0, 0, 0], ["Ac", "2d", "1/3", "2/3", 0.7083], ["Ta", "1b", 0, 0, 0.5], ["O", "3e", 0.5, 0, 0], ["O", "6i", 0.1621, 0.8379, 0.3344]], "relaxed_in": "r²SCAN", "starting_structure": "a calculated one from the Alexandria database"}, "values": {"mean_charges_e": {"Mg": 1.75, "Ac": 2.27, "Ta": 2.97, "O": -1.48}, "charges_of_unlike_sites_e": {"O1": -1.55, "O2": -1.44}, "mean_basin_volumes_Å3": {"Mg": 4.2, "Ac": 20.7, "Ta": 8.5, "O": 13.0}}, "ground_state": {"method": "r²SCAN", "program": "our DFT code", "energy_above_hull_meV_per_atom": 0, "magnetic_order": "none"}, "run_times": {"this_property": ["Our DFT code, r²SCAN single point with Bader charges (15 atoms, 243 k-points): 11 s on 4 vCPUs (AMD EPYC)."]}}